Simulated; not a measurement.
{"formula": "K2NbO3F", "space_group": "I4mm", "property": "effective masses", "method": {"name": "r²SCAN without spin–orbit coupling or phonons, as the bare bands' conductivity masses, averaged over each edge's carriers at 300 K", "program": "The DFT code and BoltzTraP2 26.3.1", "known_error": "In our tests against HSE06 with spin–orbit coupling, r²SCAN's mean masses were 8% off for the electrons of 12 semiconductors and 13% off for the holes of nine, which were mostly too light."}, "notes": ["A carrier's mass is the harmonic mean over directions.", "The distance to the next band is the least at one k-point, among the states within 0.1 eV of the edge.", "Values are capped at 50 mₑ. A heavier mass is only rough, and the interpolation's noise can make it far too light.", "Coordinates of k are in the reciprocal axes of the conventional cell.", "The remaining notes are on the crystal's structure and ground state.", "The gap in r²SCAN is typically 20 to 30% too narrow, by our tests."], "values": {"electron_mass_mₑ": 0.47, "electron_masses_by_direction_mₑ": {"in the ab plane": 0.31, "along c": "over 50"}, "electron_density_of_states_mass_mₑ": 1.5, "effective_density_of_conduction_states_at_300_K_per_cm3": 4.8e+19, "conduction_bottom_at": "Γ", "distance_to_the_next_conduction_band_eV": 1.71, "hole_mass_mₑ": 1.7, "hole_masses_by_direction_mₑ": {"in the ab plane": 1.1, "along c": "over 50"}, "hole_density_of_states_mass_mₑ": 3.6, "effective_density_of_valence_states_at_300_K_per_cm3": 1.7e+20, "valence_top_at": "zone-boundary point k = (0.5, 0.5, 0.5)", "distance_to_the_next_valence_band_eV": 0.74}, "structure": {"cell": {"a": 3.957, "c": 13.704}, "sites": [["K", "2a", 0, 0, 0], ["K", "2a", 0, 0, 0.3065], ["Nb", "2a", 0, 0, 0.6454], ["O", "2a", 0, 0, 0.5128], ["O", "4b", 0, 0.5, 0.1621], ["F", "2a", 0, 0, 0.81]], "relaxed_in": "r²SCAN", "starting_structure": "a calculated one from the Materials Project"}, "ground_state": {"method": "r²SCAN", "program": "dft", "energy_above_hull_meV_per_atom": 0, "magnetic_order": "none"}, "notes_on_the_results": {"notes": ["Electrons, whose edge lies at Γ: 0.31 mₑ in the ab plane and 18000 along c, with a harmonic mean of 0.47. Their density-of-states mass, with all bands and valleys, is 1.54 mₑ. At the edge's own wavevector, the next band lies 1.83 eV higher. Among the states within 0.1 eV of the edge, that vertical distance falls to about 1.71 eV.", "Holes, whose edge lies at the zone-boundary point k = (0.5, 0.5, 0.5): 1.10 mₑ in the ab plane and over 23000 along c, with a harmonic mean of 1.65. Their density-of-states mass, with all bands and valleys, is 3.61 mₑ. At the edge's own wavevector, the next band lies 0.87 eV lower. Among the states within 0.1 eV of the edge, that vertical distance falls to about 0.74 eV."]}, "run_times": {"this_property": ["r²SCAN single point with band energies, 5 runs (7 atoms, 100 k-points): from 7 s (bands at 1 k-point) to 22 s (bands at 246 k-points) on 4 vCPUs (Intel Xeon), summing to 75 s.", "r²SCAN single point with band energies, 2 runs (7 atoms, 100 k-points, bands at 320 k-points): 4 to 8 s each on 16 vCPUs.", "BoltzTraP2, band interpolation and Boltzmann transport (7 atoms, 2 bands, 642 irreducible k-points): 28 s on 4 vCPUs (AMD EPYC).", "Together these used 10 vCPU-minutes."]}}